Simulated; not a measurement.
{"formula": "YF3", "space_group": "Cmcm", "property": "effective masses", "method": {"name": "r²SCAN without spin–orbit coupling or phonons, as the bare bands' conductivity masses, averaged over each edge's carriers at 300 K", "program": "The DFT code and BoltzTraP2 26.3.1", "known_error": "We have no test on bands as narrow as its holes', whose masses depend strongly on the functional, and whose real carriers often hop as small polarons, while in our tests the electrons' masses of 12 semiconductors were 8% off HSE06's."}, "notes": ["A carrier's mass is the harmonic mean over directions.", "The distance to the next band is the least at one k-point, among the states within 0.1 eV of the edge.", "Coordinates of k are in the reciprocal axes of the conventional cell.", "The remaining notes are on the crystal's structure and ground state.", "The gap of a halide in r²SCAN is typically 25 to 35% too narrow, by our tests."], "values": {"electron_mass_mₑ": 1.6, "electron_masses_by_direction_mₑ": {"along b": 1.2, "along a": 1.6, "along c": 2.3}, "electron_density_of_states_mass_mₑ": 1.6, "effective_density_of_conduction_states_at_300_K_per_cm3": 5e+19, "conduction_bottom_at": "zone-boundary point k = (0, 1, 0)", "distance_to_the_next_conduction_band_eV": 0.49, "hole_mass_mₑ": 4.6, "hole_masses_by_direction_mₑ": {"along b": 2.7, "along a": 7.1, "along c": 7.4}, "hole_density_of_states_mass_mₑ": 6.9, "effective_density_of_valence_states_at_300_K_per_cm3": 4.5e+20, "valence_top_at": "Γ", "distance_to_the_next_valence_band_eV": 0.04}, "structure": {"cell": {"a": 3.588, "b": 7.747, "c": 6.886}, "sites": [["Y", "4c", 0, 0.2511, 0.25], ["F", "4c", 0, 0.5506, 0.25], ["F", "8f", 0, 0.1565, 0.5663]], "relaxed_in": "r²SCAN", "starting_structure": "a calculated one from the Open Quantum Materials Database"}, "ground_state": {"method": "r²SCAN", "program": "dft", "energy_above_hull_meV_per_atom": 27, "magnetic_order": "none"}, "notes_on_the_results": {"notes": ["The remaining notes are on the crystal's structure and ground state.", "The crystal lies 27 meV per atom above another structure of this formula, a measured one (COD 4124705) in space group Pnma."]}, "run_times": {"this_property": ["r²SCAN single point with band energies, 3 runs (8 atoms, 120 k-points): from 9 s (bands at 118 k-points) to 15 s (bands at 289 k-points) on 4 vCPUs (AMD EPYC), summing to 35 s.", "r²SCAN single point with band energies, 2 runs (8 atoms, 120 k-points, bands at 320 k-points): 8 to 9 s each on 16 vCPUs (AMD EPYC).", "BoltzTraP2, band interpolation and Boltzmann transport (8 atoms, 7 bands, 628 irreducible k-points): 10 s on 4 vCPUs (AMD EPYC).", "Together these used 7.5 vCPU-minutes."]}}